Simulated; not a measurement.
{"formula": "Ti6Co5Zn", "space_group": "Immm", "property": "orbital make-up of the electronic states", "method": {"name": "r²SCAN, with Löwdin's projections of the states", "program": "our DFT code", "known_error": "In our tests on 61 crystals, our DFT code and VASP agreed within 0.05 eV on a centre and 1 point on a share nine times in ten, but another choice of orbitals often changes a share by 10 to 60% of itself, and typically moves a centre by 0.1 eV, or by 0.3 for an early metal's d and 0.7 for a metal's p."}, "notes": ["Our DFT code projects the states on free atoms' orbitals, made orthogonal by Löwdin's method, and our own script averages over energy, so counts and shares are approximate.", "A shell's centre is the mean energy of the middle 80% of its filled states, over all its element's atoms, and its marks are the means around their 10% and 90% points. Its count includes its share of the bonds, so a formally empty shell has one too.", "In our tests against measurement (in arXiv:1505.05245 and arXiv:2007.11150), r²SCAN put the d states of Zn and Cd 1.6 to 3.2 eV too high.", "Energies are from the Fermi level, and states are counted down to −12 eV, or −17 for Ti 3d and Zn 3d. A shell may have gaps between its marks, so its centre is a mean and needn't be a level. Weight in a distant band can pull a mark far out, and the centre too.", "Densities of states are of both spins, and are converged to about 5%, except beside narrow peaks and in dips. Those at the Fermi level are averaged over about 0.1 eV, so beside a steep edge they take in its tail.", "The rest of the states lies in shells that aren't named, such as most elements' outer s, or in no orbital, as between the atoms. Most metals' empty p shells aren't projected on, so their neighbours' counts and shares take in part of that weight.", "The remaining notes are on the crystal's structure and ground state.", "r²SCAN puts the magnetic metals Cr, Fe and Co too low in energy beside many of their compounds, so one that has been made can seem unstable, most of all where that element is among its competing phases.", "r²SCAN can give a metal moments that are too large, or that the real one lacks, and can choose the wrong order."], "values": {"filled_shells": {"Ti 3d": {"electrons_per_atom": 3.0, "centre_eV": -2.19, "lower_mark_eV": -4.2, "upper_mark_eV": -0.5}, "Co 3d": {"electrons_per_atom": 7.8, "centre_eV": -2.69, "lower_mark_eV": -4.0, "upper_mark_eV": -1.5}, "Zn 3d": {"electrons_per_atom": 9.9, "centre_eV": -7.53, "lower_mark_eV": -7.6, "upper_mark_eV": -7.5}}, "states_at_the_fermi_level_per_eV_per_atom": 0.59, "mean_states_per_eV_per_atom_in_ranges_from_the_fermi_level": {"−1.5 to 0 eV": 0.64, "−0.3 to 0 eV": 0.53, "0 to 0.3 eV": 0.8, "0 to 1.5 eV": 1.35}, "shares_at_the_fermi_level_percent": {"Ti 3d": 72, "Co 3d": 14, "the rest": 13}, "states_at_the_fermi_level_per_eV_per_atom_of_its_element": {"Ti 3d": 0.86, "Co 3d": 0.2, "Zn 3d": 0.018}}, "structure": {"cell": {"a": 4.258, "b": 6.04, "c": 12.772}, "sites": [["Ti", "4g", 0, 0.2426, 0], ["Ti", "8l", 0, 0.253, 0.3307], ["Co", "2b", 0, 0.5, 0.5], ["Co", "4i", 0, 0, 0.1672], ["Co", "4j", 0.5, 0, 0.3358], ["Zn", "2c", 0.5, 0.5, 0]], "relaxed_in": "r²SCAN", "starting_structure": "a calculated one from the Alexandria database"}, "ground_state": {"method": "r²SCAN", "program": "our DFT code", "energy_above_hull_meV_per_atom": 32, "magnetic_order": "ferromagnetic"}, "notes_on_the_results": {"notes": ["Within 1.5 eV of the Fermi level the density of states, per eV and atom and averaged over about 0.1 eV, is highest (2.57) at +1.15 eV. Within 1.5 eV of the Fermi level it is lowest (0.50) at −0.30 eV."]}, "run_times": {"this_property": ["Our DFT code, r²SCAN single point with density of states (12 atoms, 9×9×9 k-mesh, 16×16×16 k-mesh for the density of states, spin-polarised): 3.7 min on 16 vCPUs (Intel Xeon)."]}}